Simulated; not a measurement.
{"formula": "RbCrUO6", "space_group": "P2_1/c", "property": "orbital make-up of the electronic states", "method": {"name": "r²SCAN+U (U = 1 eV on Cr and 1 eV on uranium), with Löwdin's projections of the states", "program": "dft", "known_error": "We haven't tested it with a U on an f shell, and without a U another choice of orbitals often changes a share by 10 to 60% of itself, and typically moves a centre by 0.1 eV, or by 0.3 for an early metal's d and 0.7 for a metal's p."}, "notes": ["The DFT code projects the states on free atoms' orbitals, made orthogonal by Löwdin's method, and our own script averages over energy, so counts and shares are approximate.", "A shell's centre is the mean energy of the middle 80% of its filled states, over all its element's atoms, and its marks are the means around their 10% and 90% points. Its count includes its share of the bonds, so a formally empty shell has one too.", "What a shell has below the lowest energy that is counted, as in the 2s bands of N, O and F, is left out, so its count can be short.", "Energies are from the valence-band top, and states are counted down to −12 eV, or −17 for Rb 4p. A shell may have gaps between its marks, so its centre is a mean and needn't be a level. Weight in a distant band can pull a mark far out, and the centre too.", "The U lowers the filled states of the shell that it acts on and raises the empty ones, so these figures depend on its size.", "In reality the 5f states of U are much changed by spin–orbit coupling and by correlation, which are left out, so their figures are only a rough guide.", "The shares of the highest filled and the lowest empty state are means over any states that are degenerate with them. Those within 0.3 eV can differ, since a flatter band nearby can outweigh that state.", "The rest of the states lies in shells that aren't named, such as most elements' outer s, or in no orbital, as between the atoms. Most metals' empty p shells aren't projected on, so their neighbours' counts and shares take in part of that weight.", "The d shell of U is wide enough to take in part of the neighbours' states, so its weight in the filled states can be too high.", "These states are calculated without spin–orbit coupling, which would split Rb 4p.", "The remaining notes are on the crystal's structure and ground state.", "In our tests on oxides, the gap in r²SCAN with a U missed measured ones by 0.5 eV on average, and was about as often too wide as too narrow.", "With spin–orbit coupling a gap in r²SCAN+U is usually too narrow, so it needn't be nearer the real one than the gap without.", "r²SCAN+U can choose the wrong magnetic order, or give one to a crystal that really has none."], "caution": "The crystal's structure or ground state is in some doubt; see the notes after the results.", "values": {"filled_shells": {"Rb 4p": {"electrons_per_atom": 6.0, "centre_eV": -9.14, "lower_mark_eV": -9.2, "upper_mark_eV": -9.1}, "Cr 3d": {"electrons_per_atom": 3.9, "centre_eV": -4.0, "lower_mark_eV": -5.3, "upper_mark_eV": -0.7}, "U 6d": {"electrons_per_atom": 1.7, "centre_eV": -3.84, "lower_mark_eV": -5.1, "upper_mark_eV": -2.7}, "U 5f": {"electrons_per_atom": 2.5, "centre_eV": -2.29, "lower_mark_eV": -3.6, "upper_mark_eV": -1.0}, "O 2p": {"electrons_per_atom": 4.6, "centre_eV": -2.99, "lower_mark_eV": -4.8, "upper_mark_eV": -1.2}}, "shares_within_0.3_eV_of_the_valence_band_top_percent": {"O 2p": 47, "Cr 3d": 45, "U 5f": 3, "U 6d": 1, "the rest": 5}, "shares_within_0.3_eV_of_the_conduction_band_bottom_percent": {"Cr 3d": 36, "U 5f": 35, "O 2p": 23, "U 6d": 1, "the rest": 4}, "shares_of_the_highest_filled_state_percent": {"O 2p": 48, "Cr 3d": 43, "U 5f": 2, "U 6d": 1, "the rest": 5}, "shares_of_the_lowest_empty_state_percent": {"Cr 3d": 43, "O 2p": 27, "U 5f": 24, "U 6d": 2, "the rest": 4}}, "structure": {"cell": {"a": 6.979, "b": 8.331, "c": 10.511, "beta": 105.92}, "sites": [["Rb", "4e", 0.0394, 0.2364, 0.3617], ["Cr", "4e", 0.3849, 0.8578, 0.4441], ["U", "4e", 0.4863, 0.0199, 0.1774], ["O", "4e", 0.1552, 0.6306, 0.9331], ["O", "4e", 0.2221, 0.0617, 0.1204], ["O", "4e", 0.2503, 0.0219, 0.7614], ["O", "4e", 0.4178, 0.7092, 0.7865], ["O", "4e", 0.4592, 0.0611, 0.3957], ["O", "4e", 0.4705, 0.6592, 0.5068]], "relaxed_in": "r²SCAN+U (U = 1 eV on Cr and 1 eV on uranium)", "starting_structure": "a measured one from the Crystallography Open Database"}, "ground_state": {"method": "r²SCAN+U", "program": "dft", "energy_above_hull_meV_per_atom": 0, "magnetic_order": "antiferromagnetic"}, "notes_on_the_results": {"notes": ["The highest energy at which Rb 4p holds most of the states is −9.01 eV, and the next band begins 3.15 eV above that.", "The remaining notes are on the crystal's structure and ground state.", "The electrons with a U may settle in several states, and this is the lowest that a search found in this cell.", "The ground state's band edges weren't searched for again with spin–orbit coupling, so its gap with that may be too wide."]}, "run_times": {"this_property": ["r²SCAN+U single point with density of states (36 atoms, 36 k-points, 378-point k-mesh for the density of states, spin-polarised): 5.8 min on 16 vCPUs (AMD EPYC)."]}}